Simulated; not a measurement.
{"formula": "Ba3CaSi2", "space_group": "Ibam", "property": "point defect", "of": {"defect": "Fe on Ca's site"}, "method": {"name": "HSE06 supercell at one k-point, with the atoms held where r²SCAN left them after a search in PBEsol, and corrected for its size", "program": "VASP 6.6.1, with our DFT code for the band gap and the permittivities, and pydefect 0.10.1 for the correction", "known_error": "Twelve levels of V to Ni in five semiconductors, none an oxide or halide, lay 0.2 eV too near the valence band on average and up to 0.75."}, "notes": ["Charges from +4 to −4 were calculated, in a supercell of 48 atoms whose images lie 10.6 Å apart. There, at one mean-value k-point, away from Γ, VASP relaxed 50 defect structures with PBEsol, and then, with r²SCAN, the best at each charge that the defect held. A relaxation stops, often at its first step in the second functional, once it is predicted to gain under 4 meV more in the first or 8 meV in the second, and that gain is counted. One that runs out of steps may have up to 50 meV left. The size correction (after Kumagai and Oba) uses a static permittivity of 21 to 63 by axis, from our DFT code's perturbation theory with r²SCAN. That functional gives this crystal a direct gap of only 0.15 eV, so the permittivity is a rough one, from a coarse k-mesh that avoids the points of high symmetry.", "Where Fe has a partly filled d or f shell, its levels are less sure, since its structures and spins come from semilocal functionals, and a hybrid too can misplace such a shell.", "An electron that might trap itself beside it wasn't sought. Only the nearest neighbours are listed, so longer bonds may be left out."], "caution": "Some of these results are doubtful; see the notes after them.", "values": {"host_band_gap_eV": 0.34, "stable_charges": [1, 0], "further_charges_may_be_stable": true, "transition_levels": [{"charges": "+1/0", "above_valence_band_eV": null, "below_conduction_band_eV": null}]}, "structure": {"cell": {"a": 7.693, "b": 16.066, "c": 7.276}, "sites": [["Ba", "4a", 0, 0, 0.25], ["Ba", "8j", 0.204, 0.313, 0], ["Ca", "4b", 0.5, 0, 0.25], ["Si", "8j", 0.2225, 0.6131, 0]], "relaxed_in": "r²SCAN", "starting_structure": "a calculated one from the Alexandria database"}, "ground_state": {"method": "r²SCAN", "program": "our DFT code", "energy_above_hull_meV_per_atom": 44, "magnetic_order": "none"}, "notes_on_the_results": {"notes": ["VASP then ran HSE06 on six of the defect's structures and on the perfect cell, with the atoms held. Those are the states that were stable in r²SCAN or might become so, with any other spin that lay lowest in PBEsol but that neither of the two could hold, and the hybrid hasn't tested any other charge. The valence-band top is the perfect cell's highest level, moved by r²SCAN's step from its k-point to the true top, and the gap of 0.3 eV is HSE06's by our DFT code.", "As the Fermi level rises through the gap, the defect's charge goes from +1 to 0. (+1/0) isn't settled: at a charge of 0, a further electron may well be held like the one before it, but this method can't show by how much. It isn't known whether the defect can turn negative.", "Counting from the valence-band top, the study from r²SCAN's energies, in the same gap, has (+2/+1) at 0.20 eV; (+1/0) not settled.", "At a charge of +1, with three unpaired electrons and 91% of the atoms' spin on one Fe, it has 4 Si at 2.56 to 2.67 Å and 2 Ca at 3.58 Å, where Ca had 4 Si at 3.09 Å and 2 Ca at 3.64 Å.", "In HSE06 some of the charge is in a band at a charge of +4, so that state is left out.", "These further numbers aren't settled. By HSE06's own states, at +4, +3, +2, +1, 0 and −1, (+1/0) lies 0.16 eV inside the conduction band.", "In r²SCAN another spin lay about as low at a charge of +1. The hybrid may not have been run with that spin, so such a charge may be more stable than it seems here.", "The remaining notes are on the crystal's structure and ground state.", "In r²SCAN, a gap as narrow as this crystal's is often half the real one, or less."]}, "run_times": {"this_property": ["Our DFT code, r²SCAN single point, 2 runs (12 atoms): 5 s (24 k-points) and 9 s (96 k-points) on 4 vCPUs (AMD EPYC).", "Our DFT code, HSE06 single point with band energies, 3 runs (12 atoms, 32 k-points): from 2.4 min to 3.3 min (both of those: bands at 4 k-points) on 16 vCPUs, summing to 8.3 min.", "Our DFT code, r²SCAN single point with band energies (12 atoms, 48 k-points, bands at 4 k-points): 17 s on 4 vCPUs (Intel Xeon).", "Our DFT code, r²SCAN DFPT permittivity and Born charges with their ground state (12 atoms, 16 k-points): 2.3 min on 16 vCPUs (AMD EPYC).", "Our DFT code, r²SCAN DFPT Γ-point phonons with their ground state (12 atoms, 16 k-points): 9.3 min on 16 vCPUs (Intel Xeon).", "pydefect, finite-size charge corrections, 63 runs: 2 to 4 s each on 4 vCPUs (AMD EPYC), summing to 2.8 min.", "Its runs, timed or not, include those on the perfect crystal, and the semilocal search for the defect's structures."]}}